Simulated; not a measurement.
{"formula": "MnSbO4", "space_group": "Pnc2", "property": "effective masses", "method": {"name": "r²SCAN+U without spin–orbit coupling or phonons, as the bare bands' conductivity masses, averaged over each edge's carriers at 300 K", "program": "The DFT code and BoltzTraP2 26.3.1"}, "notes": ["A carrier's mass is the harmonic mean over directions.", "The distance to the next band is the least at one k-point, among the states within 0.1 eV of the edge.", "The moments are held in their order, which a real crystal may have lost at 300 K. Another order, even of nearly the same energy, can halve or double a heavy mass.", "Values are capped at 50 mₑ. A heavier mass is only rough, and the interpolation's noise can make it far too light.", "These masses can depend strongly on the U, and with the same U two codes differed by a quarter in one of our tests. Real carriers in such a crystal may hop as small polarons, which are left out.", "The remaining notes are on the crystal's structure and ground state.", "In our tests on oxides, the gap in r²SCAN with a U missed measured ones by 0.5 eV on average, and was about as often too wide as too narrow.", "r²SCAN+U can choose the wrong magnetic order, or give one to a crystal that really has none."], "caution": "Some of these results are doubtful; see the notes after them.", "values": {"electron_mass_mₑ": 3.4, "electron_masses_by_direction_mₑ": {"along c": 2.2, "along b": 2.3, "along a": "over 50"}, "electron_density_of_states_mass_mₑ": 4.1, "effective_density_of_conduction_states_at_300_K_per_cm3": 2.1e+20, "distance_to_the_next_conduction_band_of_its_spin_eV": 1.38, "hole_mass_mₑ": 6.3, "hole_masses_by_direction_mₑ": {"along b": 4.8, "along c": 5.4, "along a": 12}, "hole_density_of_states_mass_mₑ": 4.7, "effective_density_of_valence_states_at_300_K_per_cm3": 2.6e+20, "distance_to_the_next_valence_band_of_its_spin_eV": 0.17}, "structure": {"cell": {"a": 5.209, "b": 4.569, "c": 5.495}, "sites": [["Mn", "2a", 0, 0, 0], ["Sb", "2b", 0.5, 0, 0.3117], ["O", "4c", 0.1703, 0.2219, 0.2654], ["O", "4c", 0.3427, 0.7404, 0.5494]], "relaxed_in": "r²SCAN+U (U = 1.7 eV on Mn)", "starting_structure": "a calculated one from the Alexandria database"}, "ground_state": {"method": "r²SCAN+U", "program": "dft", "energy_above_hull_meV_per_atom": 45, "magnetic_order": "antiferromagnetic", "kind_of_order_is_decided_in_this_method": false}, "notes_on_the_results": {"notes": ["Electrons: 2.24 mₑ along c, 2.32 along b and 180 along a, with a harmonic mean of 3.40. Their density-of-states mass, with all bands and valleys, is 4.06 mₑ. At the edge's own wavevector, the next band of its spin lies 1.78 eV higher. Among the states within 0.1 eV of the edge, that vertical distance falls to about 1.38 eV.", "The gap of these bands, 0.32 eV, is well under HSE06's, 1.78, but HSE06 can overstate the gaps of such compounds, so either may be the nearer.", "The real crystal may be a metal, without these band edges.", "The magnetic cell is twice as large as the crystal's primitive cell. That folds the bands, so the next band can be the same one, brought from another wavevector.", "The remaining notes are on the crystal's structure and ground state.", "The crystal lies 45 meV per atom above another structure of this formula, one built by analogy with a form of CrSbO₄, in space group Cmmm.", "The magnetic order is undecided, since the lowest states are too close to rank with confidence.", "The gap depends on the order: in r²SCAN+U and on the same k-points, another state, with a net moment of 4.0 μB per formula unit, has no gap."], "on_the_method": {"known_error": "We have no test on magnets or on bands as narrow as its electrons' and holes', whose masses depend strongly on the functional and the U, and whose real carriers often hop as small polarons."}}, "run_times": {"this_property": ["r²SCAN+U single point with band energies, 5 runs (24 atoms, 336 k-points, spin-polarised): from 25 s (bands at 48 k-points) to 87 s (bands at 320 k-points) on 16 vCPUs, summing to 4.9 min.", "BoltzTraP2, band interpolation and Boltzmann transport (24 atoms, 6 bands, 202 irreducible k-points): 3 s on 4 vCPUs (Intel Xeon).", "Together these used 78 vCPU-minutes."]}}